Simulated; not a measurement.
{"formula": "Fe3TeO8", "space_group": "P2", "property": "refractive index and optical absorption", "method": {"name": "r²SCAN+U by independent particles, moved to HSE06's gap, without excitons, local fields, phonons or spin–orbit coupling", "program": "dft", "known_error": "We have no test on magnets, and in our tests on 54 other crystals with direct gaps over 1.2 eV, it missed the refractive index measured below the gap by 3% on average."}, "notes": ["HSE06 can hold up moments and open a false gap in a compound that is really a metal, as many with one d electron or a mixed valence are.", "The onsets share the error of HSE06's gap. In our tests on 44 magnetic insulators of 3d metals, HSE06 missed the measured gap, mostly an edge of absorption, by 0.7 eV on average, and was usually too wide.", "The remaining notes are on the crystal's structure and ground state.", "In our tests on oxides, the gap in r²SCAN with a U missed measured ones by 0.5 eV on average, and was about as often too wide as too narrow.", "r²SCAN+U can choose the wrong magnetic order, or give one to a crystal that really has none."], "caution": "Some of these results are doubtful; see the notes after them.", "structure": {"cell": {"a": 4.554, "b": 5.546, "c": 4.953, "beta": 90.86}, "sites": [["Fe", "1a", 0, 0, 0], ["Fe", "1b", 0, 0.3188, 0.5], ["Fe", "1c", 0.5, 0.4798, 0], ["Te", "1d", 0.5, 0.8096, 0.5], ["O", "2e", 0.2098, 0.275, 0.8165], ["O", "2e", 0.247, 0.0443, 0.334], ["O", "2e", 0.2741, 0.7759, 0.8206], ["O", "2e", 0.269, 0.5507, 0.3315]], "relaxed_in": "r²SCAN+U (U = 2.5 eV on Fe)", "starting_structure": "a calculated one from the Alexandria database"}, "values": {"refractive_index_at_long_wavelengths": 2.71, "electronic_permittivity": 7.33, "refractive_index_at_589_nm": 2.17, "refractive_index_at_589_nm_by_polarisation": {"at 7° from c": 1.73, "along b": 2.21, "nearly perpendicular to the bc plane": 2.6}, "birefringence_at_long_wavelengths": 0.436, "birefringence_at_589_nm": 0.868, "abbe_number": null, "onset_of_direct_absorption_at_1_per_μm_eV": 1.27, "onset_above_band_gap_eV": 0.1, "onset_of_direct_absorption_at_10_per_μm_eV": 1.6, "direct_absorption_at_589_nm_per_μm": 22, "efficiency_of_an_ideal_solar_cell_0.5_μm_thick_by_direct_absorption_percent": 29.4}, "ground_state": {"method": "r²SCAN+U", "program": "dft", "energy_above_hull_meV_per_atom": 71, "magnetic_order": "ferrimagnetic"}, "notes_on_the_results": {"notes": ["Every transition is moved up by 0.89 eV, which makes the least direct gap 1.24 eV, as in HSE06. The band gap in HSE06 is 1.17 eV, and without phonons nothing is absorbed between the two.", "The transition across r²SCAN+U's least direct gap, at Γ, is weak: its Kane energy 2|p|²/m is 0.28 eV, as a mean over polarisations. No transition at that point up to 3.0 eV higher has a mean Kane energy of 1 eV.", "Some polarisation reaches 1 per μm at 1.24 eV, and at 1.39 eV all of them do, a spread of 0.15 eV. The first polarisation lies along c and the last at 5° from a, 82° apart.", "Up to 8 eV, the mean ε₂, smoothed by 0.1 eV, has peaks of 7.4 at 1.8 eV and 6.2 at 4.1 eV.", "Light of 589 nm lies above the direct gap, so the index there is the real part of a complex one, which we haven't tested and which can change fast with the wavelength. The mean index rises by 0.0544 from 656 to 486 nm, for an Abbe number of 21.2, which doesn't count, since the crystal absorbs at or near those wavelengths.", "Sunlight (AM1.5G) offers 41.6 mA/cm² above the band gap of 1.17 eV, of which a film 500 nm thick on a mirror, with no reflection at its front, absorbs 36.7 by direct transitions. With only the radiative loss of a perfect absorber with that gap, a film's efficiency would be 29.4%. That is as uncertain as the absorption near the edge.", "The shift exceeds the gap that it corrects, so the strength of the absorption near the edge is uncertain. Where that absorption is strong, the index is uncertain too, even at long wavelengths. In a magnet one shift for all transitions is crude, and those within an ion's own shell, which colour many such crystals, are missing. If p, d or f levels of Te form a band edge, spin–orbit coupling mixes them, which can brighten a weak or forbidden transition, though not one that parity forbids, and can shrink the spread between polarisations."]}, "run_times": {"this_property": ["HSE06 single point with band energies (12 atoms, 54 k-points, bands at 9 k-points, spin-polarised): 25 s on 16 vCPUs (AMD EPYC).", "r²SCAN+U single point with independent-particle optics (12 atoms, 300 k-points, 150-point k-mesh for the optics, 104 bands, k·p interpolation between the k-points, spin-polarised): 51 s on 16 vCPUs (AMD EPYC).", "r²SCAN+U single point with independent-particle optics (12 atoms, 300 k-points, 1 k-point for the optics, 30 empty bands, spin-polarised): 56 s on 16 vCPUs (AMD EPYC).", "Together these used 35 vCPU-minutes."]}}